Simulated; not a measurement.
{"formula": "Ga2SbSe4", "space_group": "P4/nnc", "property": "point defect", "of": {"defect": "F on Se's site"}, "method": {"name": "r²SCAN+rVV10 supercell at one k-point, searched from several starting structures in PBEsol, corrected for its size, and set against HSE06's band edges", "program": "VASP 6.6.1, with our DFT code for the band edges and the permittivity, and pydefect 0.10.1 for the correction"}, "notes": ["Charges from +1 to −1 were calculated, in a supercell of 56 atoms whose images lie 10.8 Å apart. There, at one mean-value k-point, away from Γ, VASP relaxed eleven defect structures with PBEsol, and then, with r²SCAN+rVV10, the best at each charge that the defect held. A relaxation stops, often at its first step in the second functional, once it is predicted to gain under 4 meV more in the first or 8 meV in the second, and that gain is counted. One that runs out of steps may have up to 50 meV left. The size correction (after Kumagai and Oba) uses a static permittivity of 11 to 27 by axis.", "F₂ is taken as no richer than at 1000 K and 1 bar, and all else is at 0 K.", "The remaining notes are on the crystal's structure and ground state.", "The gap in r²SCAN+rVV10 is typically 20 to 30% too narrow, by our tests."], "caution": "Some of these results are doubtful; see the notes after them.", "values": {"host_band_gap_eV": 2.48, "stable_charges": [1, -1], "transition_levels": [{"charges": "+1/-1", "above_valence_band_eV": 1.55, "below_conduction_band_eV": 0.93}], "formation_energy_with_fermi_level_at_valence_band_top_eV": {"+1": 0.04, "-1": 3.15}, "formation_energy_with_fermi_level_in_mid_gap_eV": 1.28, "growth_for_these_energies": {"favours_the_defect": "most", "chemical_potentials_from_elements_at_0_K_eV": {"F": -3.61, "Se": -0.52}, "in_equilibrium_with": ["elemental Sb", "solid Ga₂Se₃ from the Materials Project", "solid GaF₃ from the Materials Project"]}}, "structure": {"origin_choice": 2, "cell": {"a": 7.666, "c": 12.523}, "sites": [["Ga", "4c", 0.25, 0.75, 0.75], ["Ga", "4d", 0.25, 0.75, 0], ["Sb", "4e", 0.25, 0.25, 0.128], ["Se", "16k", 0.0746, 0.585, 0.126]], "relaxed_in": "r²SCAN+rVV10", "starting_structure": "a guess, made by putting other elements into another crystal's structure, and relaxing or resizing it with learned potentials"}, "ground_state": {"method": "r²SCAN+rVV10", "program": "our DFT code", "energy_above_hull_meV_per_atom": 0, "magnetic_order": "none"}, "notes_on_the_results": {"notes": ["Aligned by the mean electrostatic potential, HSE06's valence-band top lies 0.20 eV below r²SCAN+rVV10's, and its conduction-band bottom 0.26 eV above r²SCAN+rVV10's, whose gap is 2.02 eV with the supercell's settings. These values leave out spin–orbit coupling, which narrows the ground state's gap by 0.07 eV. Unless it is said below, a deep level stays put while those edges move, so its depth changes by that edge's shift.", "The level (+1/−1) takes more than one electron at once (negative U), and there the charge 0 lies 0.16 eV higher with its electron self-trapped (and its self-interaction taken out).", "At a charge of +1, it has 2 Ga at 1.99 Å, where Se had 2 Ga at 2.42 Å and 1 Sb at 2.90 Å (of which 1 Sb is now 3.16 Å away), and lies 0.9 Å off the site. At a charge of −1, it has 2 Ga at 1.88 to 2.58 Å and 1 Sb at 2.67 Å, where Se had 2 Ga at 2.42 Å and 1 Sb at 2.90 Å, and lies 1.1 Å off the site, and one Ga atom has moved 0.8 Å towards the defect's site.", "The following capture's numbers are only for information, and aren't settled, since one of its two states is never stable. At a charge of 0 the defect can capture a hole from the valence-band top, which frees 1.71 eV. The atoms then move, by 5.1 amu^½ Å in mass-weighted distance, and give 0.75 eV to phonons, so the emission peaks at 0.96 eV. Of that relaxation, 0.14 eV is the correction for the cell's size, mostly for the ions' polarisation beyond it. The motion and its forces are only those within the cell. By the forces that set off that motion, the phonons' mean energy is 16 meV, and so the Huang–Rhys factor is 46. That makes the band 0.26 eV wide at half its height in the cold, and 0.47 eV at 300 K. The two states' parabolas cross 0.31 eV up, which is the classical barrier to capture without light. Any error in HSE06's gap passes into these energies. This capture is at the level (+1/0), 1.71 eV above the valence-band top and 0.77 eV below the conduction-band bottom. That isn't among the levels above, since the state at a charge of 0 misses being stable by 0.16 eV where it comes nearest. In that state the electron traps itself. 48% of its orbital is on one Sb, with 26% on one Se nearby. The Sb's 3 bonds to Se, of 2.65 to 2.91 Å, change by between −0.03 and +0.53 Å, and its bond to Sb, of 3.02 Å, shortens by 0.08 Å. The Sb moves 0.28 Å relative to those neighbours.", "With the Fermi level at the valence-band top, the formation energy is 1.75 eV at a charge of 0. By these runs that charge is never stable.", "Only the nearest neighbours are listed, so longer bonds may be left out. HSE06 often makes so wide a gap too narrow, by a few tenths of an eV or, in the widest, by over 2 eV, so levels may lie further from one edge or both than is given, and one just inside the true gap may be missed. The edges' error also passes into the formation energies of charged states, and of those with a shallow or localised carrier."], "on_the_method": {"known_error": "Twenty donors' levels were 0.15 eV from measured ones on average, but the seven deeper than 0.1 eV were 0.4 off and the worst 1.4; formation energies were 0.5 eV off for Schottky and Frenkel pairs, nearly all in halides, and a like calculation of neutral oxygen vacancies was 0.8 eV off."}}, "run_times": {"this_property": ["Our DFT code, r²SCAN single point (28 atoms, 18 k-points): 26 s on 4 vCPUs (Intel Xeon).", "Our DFT code, r²SCAN single point (28 atoms, 75 k-points): 8 s on 16 vCPUs (AMD EPYC).", "Our DFT code, r²SCAN single point with band energies (28 atoms, 18 k-points, bands at 24 k-points): 14 s on 16 vCPUs (AMD EPYC).", "Our DFT code, r²SCAN single point with band energies, 2 runs (28 atoms): 25 s (18 k-points, bands at 3 k-points) and 49 s (32 k-points, bands at 4 k-points) on 4 vCPUs (Intel Xeon).", "Our DFT code, HSE06 single point with band energies (28 atoms, 18 k-points, bands at 2 k-points): 3.5 min on 32 vCPUs (Intel Xeon).", "Our DFT code, r²SCAN DFPT Γ-point phonons, permittivity and Born charges with their ground state (28 atoms, 36 k-points, further k-points of its own for the field's response): 1.7 min on 16 vCPUs (AMD EPYC).", "pydefect, finite-size charge corrections, 27 runs: 2 to 5 s each on 4 vCPUs (AMD EPYC), summing to 90 s.", "Its runs, timed or not, include those on the perfect crystal, and any on an element, but not those behind its hull of competing phases."]}}